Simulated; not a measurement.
{"material": "amorphous Y₆₂Mg₃₈ oxide", "family": "amorphous high-κ oxides", "design": {"base": "Y", "second": "Mg", "second_percent": 38, "third": null, "third_percent": 0, "fourth": null, "fourth_percent": 0, "nitrogen": 0}, "nominal_atomic_percent": {"Mg": 16.45, "O": 56.71, "Y": 26.84}, "method": "One cell of this glass, which learned potentials quenched from the melt and DFT then relaxed. One cell's values scatter about the glass's. Springs kept the hot anions from pairing. So fast a quench leaves more disorder than a real glass has, and the composition may really crystallise or unmix. VASP then calculated the cells in r²SCAN+rVV10 at one k-point, without spin. A cell counts as relaxed if no force is over 0.15 eV/Å. A learned potential proposes how the ions follow a strain or a field, and directions in which it slides are pinned. That can leave one cell's modulus a fifth too high. The moduli are Voigt's averages, an upper bound. Neighbours are counted within 1.32 times the cation's usual distance to its three nearest anions, and their means are over the cations. The mean bond length averages each kind of bond's median. The formation energy is from the elements' crystals and molecules, whose runs had their own cutoff and k-meshes, with no correction. The electrons' responses are plain r²SCAN's. The spectrum is of independent electrons on a finer mesh, with the empty bands raised by HSE06's shift. Tauc's line is fitted where α is 30,000 to 200,000 per cm, and no gap is given where it ends well below the cells' lowest transitions. The index is at 633 nm, from ε∞ in a finite field, with that spectrum's dispersion.", "check_against_measurements": {"summary": "Against measurements on dense films and bulk glasses of oxides and oxynitrides, this method's mean error, and its root-mean-square error in a change, were: density 1% low and 5% (45 cases); Young's modulus 18% low and 21% (29 cases); index 1% high and 3% (34 cases); dielectric constant κ 3% low and 37% (76 cases); Tauc gap 13% low and 23% (31 cases, and 1 with no value). Over amorphous materials of all sorts, they were 1% high and 2% for 50 bond lengths, and 1% high and 13% for 53 coordination numbers. No formation energy or thermal conductivity was compared.", "properties": {"density": {"bar": "met", "least_change_taken_as_resolved": "12%"}, "Young's modulus": {"bar": "missed, with an error in a change of 21% (23% among films), against a bar of 11% and 64% for predicting no change", "least_change_taken_as_resolved": "26%"}, "refractive index": {"bar": "missed, with an error in a change of 4.1% among films, against a bar of 3.5% and 19% for predicting no change", "least_change_taken_as_resolved": "7%"}, "dielectric constant κ": {"bar": "missed, with an error in a change of 37% (45% among films), against a bar of 15% and 90% for predicting no change", "least_change_taken_as_resolved": "57%"}, "Tauc gap": {"bar": "missed, with an error in a change of 23%, against a bar of 9% and 39% for predicting no change", "least_change_taken_as_resolved": "26%"}, "mean bond length": {"bar": "missed, with an error in a change of 2.7% among films, against a bar of 2% and 22% for predicting no change", "least_change_taken_as_resolved": "4%"}, "mean coordination number": {"bar": "missed, with an error in a change of 13% (15% among films), against a bar of 10% and 69% for predicting no change", "least_change_taken_as_resolved": "17%"}}}, "atoms_in_the_cell": {"Mg": 16, "O": 55, "Y": 26}, "density_g_per_cm3": 4.454, "youngs_modulus_gpa": 109.967, "mean_coordination": 5.643, "mean_bond_length_angstrom": 2.2, "formation_energy_ev_per_atom": -3.453, "static_dielectric_constant": 15.864, "refractive_index": 1.9, "tauc_gap_ev": 4.856, "bulk_modulus_gpa": 89.366, "shear_modulus_gpa": 42.461, "electronic_dielectric_constant": 3.513, "hse06_gap_between_levels_at_gamma_ev": 4.649, "failures": [], "structure_from_the_learned_potential": {"cubic_cell_side_angstrom": 11.016, "positions_angstrom": {"Mg": [[8.858, 4.471, 7.531], [1.523, 10.444, 3.515], [3.256, 10.308, 0.445], [9.345, 4.525, 2.506], [8.449, 6.542, 5.212], [4.499, 5.077, 2.762], [2.739, 0.802, 8.958], [3.616, 8.164, 2.47], [0.528, 2.901, 8.072], [9.331, 10.509, 1.633], [9.718, 2.37, 0.381], [1.051, 8.052, 10.797], [3.984, 10.2, 5.776], [9.89, 9.74, 4.86], [0.27, 2.075, 2.968], [5.667, 8.723, 0.518]], "O": [[0.42, 9.033, 6.37], [2.305, 0.942, 10.921], [6.521, 7.14, 10.7], [8.534, 5.831, 8.989], [4.912, 10.072, 10.278], [8.98, 6.129, 0.776], [0.083, 0.611, 4.474], [10.416, 9.088, 0.657], [5.937, 5.864, 3.87], [7.436, 3.136, 7.109], [0.28, 3.698, 0.912], [10.706, 0.948, 1.458], [9.816, 5.779, 6.374], [1.788, 5.783, 6.271], [5.969, 4.923, 1.272], [2.706, 9.827, 2.179], [8.676, 10.675, 3.498], [3.1, 6.412, 3.198], [9.499, 3.384, 9.582], [10.765, 7.406, 9.462], [0.271, 8.867, 3.669], [8.33, 3.332, 1.37], [5.787, 4.78, 9.182], [10.055, 2.932, 6.801], [5.487, 8.451, 7.323], [1.764, 2.963, 6.545], [6.848, 6.023, 6.275], [4.559, 3.538, 6.49], [1.676, 3.282, 3.645], [0.791, 6.525, 0.897], [4.736, 3.362, 3.59], [3.892, 7.827, 0.489], [6.52, 2.459, 10.48], [9.982, 3.289, 3.84], [0.325, 5.966, 3.732], [9.168, 0.12, 6.561], [3.355, 4.453, 0.985], [6.817, 0.618, 8.333], [5.683, 8.379, 2.69], [3.118, 10.569, 7.521], [3.508, 2.624, 9.013], [3.776, 6.575, 8.739], [9.101, 0.602, 10.352], [8.55, 8.43, 5.656], [5.886, 0.661, 1.613], [7.143, 2.298, 4.072], [8.162, 8.557, 8.475], [0.637, 1.011, 8.586], [2.71, 0.368, 4.918], [1.986, 9.513, 10.006], [7.594, 9.489, 0.907], [5.871, 10.065, 5.181], [8.702, 6.266, 3.34], [1.311, 4.323, 9.188], [3.506, 8.479, 4.988]], "Y": [[6.582, 10.382, 3.146], [0.329, 10.947, 10.585], [2.987, 4.698, 7.668], [2.266, 3.066, 10.797], [1.023, 0.135, 6.498], [10.662, 5.31, 10.29], [7.534, 4.475, 10.572], [6.258, 4.019, 5.262], [6.996, 6.64, 2.096], [0.281, 4.313, 5.375], [5.473, 7.678, 5.098], [1.646, 5.04, 2.286], [1.634, 7.438, 4.931], [6.787, 0.306, 10.59], [3.204, 2.491, 4.923], [10.412, 7.425, 2.358], [5.644, 2.684, 8.404], [9.018, 1.652, 4.898], [3.757, 8.806, 8.795], [8.71, 8.001, 10.478], [10.015, 7.712, 7.434], [6.29, 2.709, 2.055], [4.481, 5.895, 10.736], [8.88, 1.553, 8.27], [7.266, 9.901, 6.947], [6.533, 6.718, 8.297]]}}, "structure_relaxed_by_dft": {"cubic_cell_side_angstrom": 11.011, "positions_angstrom": {"Mg": [[8.844, 4.476, 7.508], [1.504, 10.455, 3.497], [3.259, 10.3, 0.446], [9.358, 4.527, 2.48], [8.454, 6.533, 5.21], [4.499, 5.08, 2.761], [2.738, 0.82, 8.948], [3.62, 8.162, 2.48], [0.516, 2.91, 8.084], [9.317, 10.51, 1.619], [9.708, 2.365, 0.384], [1.041, 8.042, 10.797], [3.968, 10.199, 5.763], [9.89, 9.736, 4.865], [0.257, 2.095, 2.957], [5.665, 8.71, 0.522]], "O": [[0.419, 9.041, 6.371], [2.315, 0.937, 10.917], [6.523, 7.131, 10.683], [8.531, 5.826, 8.976], [4.906, 10.056, 10.272], [8.978, 6.11, 0.775], [0.076, 0.627, 4.465], [10.415, 9.082, 0.662], [5.94, 5.86, 3.863], [7.434, 3.125, 7.092], [0.267, 3.699, 0.939], [10.706, 0.948, 1.463], [9.826, 5.78, 6.368], [1.806, 5.759, 6.26], [5.961, 4.93, 1.262], [2.703, 9.82, 2.181], [8.677, 10.657, 3.49], [3.105, 6.411, 3.213], [9.516, 3.377, 9.584], [10.755, 7.399, 9.461], [0.279, 8.863, 3.676], [8.32, 3.33, 1.368], [5.777, 4.774, 9.173], [10.05, 2.937, 6.799], [5.496, 8.445, 7.313], [1.762, 2.929, 6.554], [6.861, 6.0, 6.272], [4.559, 3.536, 6.479], [1.669, 3.284, 3.649], [0.788, 6.519, 0.906], [4.73, 3.358, 3.58], [3.905, 7.804, 0.517], [6.531, 2.457, 10.459], [9.959, 3.297, 3.84], [0.32, 5.97, 3.733], [9.182, 0.117, 6.566], [3.352, 4.451, 0.988], [6.812, 0.617, 8.327], [5.684, 8.392, 2.702], [3.113, 10.578, 7.515], [3.508, 2.637, 9.018], [3.792, 6.581, 8.728], [9.09, 0.593, 10.364], [8.536, 8.425, 5.648], [5.872, 0.66, 1.594], [7.126, 2.262, 4.051], [8.167, 8.567, 8.471], [0.634, 1.022, 8.603], [2.694, 0.366, 4.902], [1.989, 9.499, 10.01], [7.589, 9.473, 0.907], [5.864, 10.083, 5.183], [8.698, 6.256, 3.339], [1.317, 4.322, 9.2], [3.514, 8.463, 5.003]], "Y": [[6.577, 10.409, 3.155], [0.334, 10.939, 10.588], [2.995, 4.682, 7.677], [2.254, 3.057, 10.815], [1.011, 0.171, 6.488], [10.655, 5.306, 10.29], [7.527, 4.477, 10.564], [6.259, 4.002, 5.243], [6.996, 6.642, 2.098], [0.284, 4.304, 5.373], [5.489, 7.683, 5.089], [1.648, 5.047, 2.295], [1.634, 7.434, 4.935], [6.779, 0.296, 10.573], [3.199, 2.483, 4.914], [10.401, 7.431, 2.368], [5.644, 2.68, 8.393], [9.012, 1.648, 4.898], [3.752, 8.81, 8.774], [8.703, 7.992, 10.469], [10.011, 7.714, 7.43], [6.277, 2.711, 2.036], [4.47, 5.889, 10.727], [8.875, 1.553, 8.272], [7.261, 9.899, 6.943], [6.517, 6.708, 8.289]]}}, "run_times": ["melt and quench on the learned potential PET-MAD-S 1.6 (with VASP's single points, to correct its pressure), 6 runs (97 atoms): 4,344 to 6,273 s each on 4 vCPUs (AMD EPYC).", "r²SCAN+rVV10 relaxation in VASP, 6 runs (97 atoms): 397 to 1,404 s each on 16 vCPUs (AMD EPYC, Intel Xeon).", "r²SCAN response to a field in VASP, 4 runs (97 atoms): 1,897 to 2,351 s each on 16 vCPUs (AMD EPYC).", "r²SCAN+rVV10 force constants in VASP, 4 runs (97 atoms): 559 to 736 s each on 16 vCPUs (AMD EPYC).", "r²SCAN+rVV10 elastic constants in VASP, 6 runs (97 atoms): 929 to 1,913 s each on 16 vCPUs (AMD EPYC).", "HSE06 levels in VASP, 4 runs (97 atoms): 288 to 474 s each on 16 vCPUs (AMD EPYC).", "r²SCAN optical spectrum in VASP, 4 runs (97 atoms): 570 to 1,049 s each on 16 vCPUs (AMD EPYC)."]}